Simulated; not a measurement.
{"formula": "LaY2In2", "space_group": "P-1", "property": "relaxed structure and formation energy", "method": {"name": "r²SCAN", "program": "dft", "known_error": "On alloys and other crystals with few anions or none in our tests, it missed measured formation enthalpies by 0.05 eV per atom and volumes by 1.5% on average. Its competing phases and elements may have used any of our builds. Put on one zero, their energies agreed within 0.13 meV per atom in nine of ten, but about one magnetic run in fifty ended in another state."}, "notes": ["A learned potential took the relaxation's first steps, and DFT finished it. No distortion of lower symmetry was looked for, except any that an order of spins or orbitals brings, so the crystal may be unstable against one.", "The hull is built from a list of measured and predicted phases of these elements, in the same method. Most of those were relaxed by a learned potential and then loosely by DFT, which in a few left the potential's cell as it was.", "In our tests the cohesive energies of 22 transition metals missed by 0.4 eV per atom on average, and a compound carries its elements' errors in proportion.", "The states at the Fermi level are averaged over about 0.1 eV.", "A label such as Y1 counts that element's sites, in the structure's order.", "The formation energy is relative to double hcp La, hcp Y (ferromagnetic in r²SCAN, unlike the real metal; the moments lower that metal by about 40 meV per Y atom) and tetragonal In.", "Our list of phases has no other structure of this formula, so none was compared.", "r²SCAN can give a metal moments that are too large, or that the real one lacks, and can choose the wrong order."], "structure": {"cell": {"a": 6.522, "b": 6.626, "c": 8.197, "alpha": 76.18, "beta": 72.17, "gamma": 64.55}, "sites": [["La", "2i", 0.0969, 0.3749, 0.2496], ["Y", "2i", 0.2823, 0.9799, 0.9294], ["Y", "2i", 0.471, 0.7684, 0.4769], ["In", "2i", 0.0277, 0.8563, 0.3441], ["In", "2i", 0.4075, 0.4741, 0.855]], "relaxed_in": "r²SCAN", "before_relaxation": {"source": "a calculated one from the Alexandria database", "space_group": "P-1", "cell": {"a": 6.534, "b": 6.625, "c": 8.276, "alpha": 75.95, "beta": 70.91, "gamma": 63.31}, "sites": [["La", "2i", 0.096, 0.3745, 0.2522], ["Y", "2i", 0.2821, 0.9896, 0.9228], ["Y", "2i", 0.4719, 0.7693, 0.4826], ["In", "2i", 0.0402, 0.8541, 0.3399], ["In", "2i", 0.4105, 0.4706, 0.8561]]}}, "values": {"formation_energy_eV_per_atom": -0.474, "energy_above_hull_meV_per_atom": 112, "cohesive_energy_eV_per_atom": 3.87, "band_gap_eV": 0.0, "states_at_fermi_level_per_eV_per_atom": 0.57, "unenhanced_sommerfeld_coefficient_mJ_per_K2_per_mol_of_atoms": 1.35, "density_g_per_cm3": 6.01, "volume_Å3_per_atom": 30.21, "magnetic_order": "antiferromagnetic", "kind_of_order_is_decided_in_this_method": true, "net_moment_μB_per_formula_unit": 0.0, "dimensions_of_bonding": 3, "is_polar": false, "nearest_neighbours_Å": {"In–In": 3.12, "Y–In": 3.17, "La–In": 3.27}, "neighbours": {"La": "6 In at 3.27 to 3.59 Å and 7 Y at 3.72 to 4.08 Å", "Y1": "5 In at 3.17 to 3.58 Å, 4 Y at 3.42 to 3.93 Å and 3 La (1 at 3.72, 1 at 3.73 and 1 at 4.08 Å)", "Y2": "5 In (4 at 3.17 to 3.28 and 1 at 3.71 Å), 4 Y at 3.35 to 3.93 Å and 4 La at 3.80 to 4.07 Å", "In1": "5 Y at 3.17 to 3.71 Å, 3 La (1 at 3.27, 1 at 3.33 and 1 at 3.53 Å) and 2 In at 3.39 and 3.48 Å", "In2": "2 In at 3.12 and 3.48 Å, 5 Y at 3.21 to 3.58 Å and 3 La (1 at 3.32, 1 at 3.33 and 1 at 3.59 Å)"}, "lowest_mixture_of_other_formulas": [{"formula": "Y3In2", "space_group": "I4/mcm", "share_of_atoms": 0.583, "formation_energy_eV_per_atom": -0.592, "structure_is_by_analogy": true}, {"formula": "La5In3", "space_group": "I4/mcm", "share_of_atoms": 0.267, "formation_energy_eV_per_atom": -0.547, "structure_is_by_analogy": true}, {"formula": "La2Y3In4", "space_group": "P2_1/c", "share_of_atoms": 0.15, "formation_energy_eV_per_atom": -0.635, "structure_is_by_analogy": true}], "energy_above_that_mixture_meV_per_atom": 112}, "run_times": {"relaxation_and_ground_state": ["The learned potential PET-MAD, first guess at the structure, which DFT may not use (10 atoms): 13 s on 4 vCPUs (Intel Xeon).", "r²SCAN single point (10 atoms, 32 k-points, spin-polarised): 58 s on 4 vCPUs (Intel Xeon).", "r²SCAN single point, 49 runs: from 9 s (10 atoms, 120 k-points, light settings) to 4.6 min (20 atoms, 160 k-points, spin-polarised) on 16 vCPUs, summing to 49 min.", "r²SCAN relaxation, 3 runs (spin-polarised): from 2.1 min (20 atoms, 72 k-points, 6 steps) to 2.4 min (10 atoms, 140 k-points, 2 steps) on 16 vCPUs (Intel Xeon), summing to 6.6 min.", "r²SCAN single point with band energies (20 atoms, 160 k-points, bands at 226 k-points, spin-polarised): 4.3 min on 16 vCPUs (Intel Xeon).", "Together these used 16 vCPU-hours."]}}